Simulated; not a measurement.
{"formula": "NpAu2Si2", "space_group": "I4/mmm", "property": "orbital make-up of the electronic states", "method": {"name": "r²SCAN, with Löwdin's projections of the states", "program": "our DFT code", "known_error": "In our tests on 61 crystals, our DFT code and VASP agreed within 0.05 eV on a centre and 1 point on a share nine times in ten, but another choice of orbitals often changes a share by 10 to 60% of itself, and typically moves a centre by 0.1 eV, or by 0.3 for an early metal's d and 0.7 for a metal's p."}, "notes": ["Our DFT code projects the states on free atoms' orbitals, made orthogonal by Löwdin's method, and our own script averages over energy, so counts and shares are approximate.", "A shell's centre is the mean energy of the middle 80% of its filled states, over all its element's atoms, and its marks are the means around their 10% and 90% points. Its count includes its share of the bonds, so a formally empty shell has one too.", "Energies are from the Fermi level, and states are counted down to −12 eV, or −17 for Np 6d and Si 3p. A shell may have gaps between its marks, so its centre is a mean and needn't be a level. Weight in a distant band can pull a mark far out, and the centre too.", "In reality the 5f states of Np are much changed by spin–orbit coupling and by correlation, which are left out, so their figures are only a rough guide.", "Densities of states are of both spins, and are converged to about 5%, except beside narrow peaks and in dips. Those at the Fermi level are averaged over about 0.1 eV, so beside a steep edge they take in its tail.", "The rest of the states lies in shells that aren't named, such as most elements' outer s, or in no orbital, as between the atoms. Most metals' empty p shells aren't projected on, so their neighbours' counts and shares take in part of that weight.", "The d shell of Np is wide enough to take in part of the neighbours' states, so its weight in the filled states and at the Fermi level can be too high.", "These states are calculated without spin–orbit coupling, which would split Au 5d.", "The remaining notes are on the crystal's structure and ground state.", "A partly filled 5f shell has several states in r²SCAN, and a calculation can end in one that is up to 0.1 eV per atom above the lowest, with another gap and another ranking of the magnetic orders. In our tests, r²SCAN's volumes for metals with moments on uranium, plutonium or americium ran from 6% too small to 15% too large.", "The ground state's moments on neptunium are the spins alone, without the orbital moments that spin–orbit coupling brings. The real moments on neptunium, and their order, may be quite different, and in many such metals they vanish.", "DFT can miss strong correlation in the 5f bands of neptunium, so the real states at the Fermi level may be quite different.", "r²SCAN can give a metal moments that are too large, or that the real one lacks, and can choose the wrong order."], "caution": "The crystal's structure or ground state is in some doubt; see the notes after the results.", "values": {"filled_shells": {"Np 6d": {"electrons_per_atom": 2.5, "centre_eV": -3.4, "lower_mark_eV": -9.0, "upper_mark_eV": -0.6}, "Np 5f": {"electrons_per_atom": 4.2, "centre_eV": -1.02, "lower_mark_eV": -1.7, "upper_mark_eV": -0.7}, "Au 5d": {"electrons_per_atom": 9.6, "centre_eV": -5.7, "lower_mark_eV": -7.3, "upper_mark_eV": -3.5}, "Si 3p": {"electrons_per_atom": 3.0, "centre_eV": -4.12, "lower_mark_eV": -7.8, "upper_mark_eV": -1.1}}, "states_at_the_fermi_level_per_eV_per_atom": 0.26, "mean_states_per_eV_per_atom_in_ranges_from_the_fermi_level": {"−1.5 to 0 eV": 0.83, "−0.3 to 0 eV": 0.32, "0 to 0.3 eV": 0.23, "0 to 1.5 eV": 0.63}, "shares_at_the_fermi_level_percent": {"Si 3p": 29, "Np 6d": 24, "Np 5f": 23, "Au 5d": 10, "the rest": 14}, "states_at_the_fermi_level_per_eV_per_atom_of_its_element": {"Np 6d": 0.31, "Np 5f": 0.29, "Au 5d": 0.067, "Si 3p": 0.19}}, "structure": {"cell": {"a": 4.276, "c": 10.286}, "sites": [["Np", "2a", 0, 0, 0], ["Au", "4d", 0, 0.5, 0.25], ["Si", "4e", 0, 0, 0.3877]], "relaxed_in": "r²SCAN", "starting_structure": "a measured one from the Crystallography Open Database"}, "ground_state": {"method": "r²SCAN", "program": "our DFT code", "energy_above_hull_meV_per_atom": 0, "magnetic_order": "antiferromagnetic"}, "notes_on_the_results": {"notes": ["Within 1.5 eV of the Fermi level the density of states, per eV and atom and averaged over about 0.1 eV, is highest (2.29) at −1.00 eV. It stays above half of that from −1.18 to −0.83 eV. Within 1.5 eV of the Fermi level it is lowest (0.23) at +0.15 eV.", "The remaining notes are on the crystal's structure and ground state.", "In its magnetic order, a distortion shifts atoms by up to 0.02 Å, which is averaged out in the structure that is given."]}, "run_times": {"this_property": ["Our DFT code, r²SCAN single point with density of states (10 atoms, 9×9×9 k-mesh, 17×17×17 k-mesh for the density of states, spin-polarised): 5.5 min on 16 vCPUs (AMD EPYC)."]}}